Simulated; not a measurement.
{"formula": "Zr2VAg", "space_group": "P4/mmm", "property": "orbital make-up of the electronic states", "method": {"name": "r²SCAN, with Löwdin's projections of the states", "program": "our DFT code", "known_error": "In our tests on 61 crystals, our DFT code and VASP agreed within 0.05 eV on a centre and 1 point on a share nine times in ten, but another choice of orbitals often changes a share by 10 to 60% of itself, and typically moves a centre by 0.1 eV, or by 0.3 for an early metal's d and 0.7 for a metal's p."}, "notes": ["Our DFT code projects the states on free atoms' orbitals, made orthogonal by Löwdin's method, and our own script averages over energy, so counts and shares are approximate.", "A shell's centre is the mean energy of the middle 80% of its filled states, over all its element's atoms, and its marks are the means around their 10% and 90% points. Its count includes its share of the bonds, so a formally empty shell has one too.", "Energies are from the Fermi level, and states are counted down to −12 eV, or −17 for Zr 4d and V 3d. A shell may have gaps between its marks, so its centre is a mean and needn't be a level. Weight in a distant band can pull a mark far out, and the centre too.", "Densities of states are of both spins, and are converged to about 5%, except beside narrow peaks and in dips. Those at the Fermi level are averaged over about 0.1 eV, so beside a steep edge they take in its tail.", "The rest of the states lies in shells that aren't named, such as most elements' outer s, or in no orbital, as between the atoms. Most metals' empty p shells aren't projected on, so their neighbours' counts and shares take in part of that weight.", "The remaining notes are on the crystal's structure and ground state.", "r²SCAN can give a metal moments that are too large, or that the real one lacks, and can choose the wrong order."], "structure": {"cell": {"a": 3.319, "c": 7.115}, "sites": [["Zr", "2g", 0, 0, 0.2338], ["V", "1c", 0.5, 0.5, 0], ["Ag", "1d", 0.5, 0.5, 0.5]], "relaxed_in": "r²SCAN", "starting_structure": "a calculated one from the Alexandria database"}, "values": {"filled_shells": {"Zr 4d": {"electrons_per_atom": 3.2, "centre_eV": -1.68, "lower_mark_eV": -4.1, "upper_mark_eV": -0.4}, "V 3d": {"electrons_per_atom": 3.8, "centre_eV": -1.49, "lower_mark_eV": -2.5, "upper_mark_eV": -0.6}, "Ag 4d": {"electrons_per_atom": 9.7, "centre_eV": -5.4, "lower_mark_eV": -5.8, "upper_mark_eV": -4.6}}, "states_at_the_fermi_level_per_eV_per_atom": 0.78, "mean_states_per_eV_per_atom_in_ranges_from_the_fermi_level": {"−1.5 to 0 eV": 0.98, "−0.3 to 0 eV": 0.7, "0 to 0.3 eV": 0.84, "0 to 1.5 eV": 0.87}, "shares_at_the_fermi_level_percent": {"Zr 4d": 58, "V 3d": 18, "Ag 4d": 2, "the rest": 21}, "states_at_the_fermi_level_per_eV_per_atom_of_its_element": {"Zr 4d": 0.91, "V 3d": 0.58, "Ag 4d": 0.075}}, "ground_state": {"method": "r²SCAN", "program": "our DFT code", "energy_above_hull_meV_per_atom": 51, "magnetic_order": "antiferromagnetic"}, "notes_on_the_results": {"notes": ["Within 1.5 eV of the Fermi level the density of states, per eV and atom and averaged over about 0.1 eV, is highest (1.54) at −1.30 eV. It stays above half of that from −2.38 to −0.68 eV, which reaches beyond those 1.5 eV. Within 1.5 eV of the Fermi level it is lowest (0.66) at −0.60 eV."]}, "run_times": {"this_property": ["Our DFT code, r²SCAN single point with density of states (8 atoms, 363 k-points, 2,000-point k-mesh for the density of states, spin-polarised): 53 s on 16 vCPUs (Intel Xeon)."]}}